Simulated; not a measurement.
{"formula": "ZnIn2SnP4", "space_group": "I-42m", "property": "point defect", "of": {"defect": "Al on Zn's site"}, "method": {"name": "r²SCAN supercell at one k-point, searched from several starting structures in PBEsol, corrected for its size, and set against HSE06's band edges", "program": "VASP 6.6.1, with our DFT code for the band edges and the permittivity, and pydefect 0.10.1 for the correction", "known_error": "Twenty donors' levels were 0.15 eV from measured ones on average, but the seven deeper than 0.1 eV were 0.4 off and the worst 1.4; formation energies were 0.5 eV off for Schottky and Frenkel pairs, nearly all in halides, and a like calculation of neutral oxygen vacancies was 0.8 eV off."}, "notes": ["Charges from +1 to −1 were calculated, in a supercell of 48 atoms whose images lie 10.8 Å apart. There, at one mean-value k-point, away from Γ, VASP relaxed nine defect structures with PBEsol, and then, with r²SCAN, the best at each charge that the defect held. A relaxation stops, often at its first step in the second functional, once it is predicted to gain under 4 meV more in the first or 8 meV in the second, and that gain is counted. One that runs out of steps may have up to 50 meV left. The size correction (after Kumagai and Oba) uses a static permittivity of 12.8.", "Only the nearest neighbours are listed, so longer bonds may be left out."], "caution": "Some of these results are doubtful; see the notes after them.", "values": {"host_band_gap_eV": 1.46, "stable_charges": [1, 0], "transition_levels": [{"charges": "+1/0", "above_valence_band_eV": 1.45, "below_conduction_band_eV": 0.01, "kind": "shallow donor"}], "formation_energy_with_fermi_level_at_valence_band_top_eV": {"+1": -0.71, "0": 0.74}, "formation_energy_with_fermi_level_in_mid_gap_eV": 0.02, "growth_for_these_energies": {"favours_the_defect": "most", "chemical_potentials_from_elements_at_0_K_eV": {"Al": -1.39, "Zn": -0.89}, "in_equilibrium_with": ["the phases into which the crystal would decompose, in its place", "solid ZnSnP₂ from the Materials Project", "solid AlP from the Materials Project", "solid SnP from our own calculations"]}}, "structure": {"cell": {"a": 5.775, "c": 11.587}, "sites": [["Zn", "2a", 0, 0, 0], ["In", "4d", 0, 0.5, 0.25], ["Sn", "2b", 0, 0, 0.5], ["P", "8i", 0.2401, 0.2401, 0.1189]], "relaxed_in": "r²SCAN", "starting_structure": "a calculated one, made by putting other elements into a structure from the Materials Project or the Crystallography Open Database and relaxing it with the learned potential PET-OMat"}, "ground_state": {"method": "r²SCAN", "program": "our DFT code", "energy_above_hull_meV_per_atom": 8, "magnetic_order": "none"}, "notes_on_the_results": {"notes": ["Aligned by the mean electrostatic potential, HSE06's valence-band top lies 0.26 eV below r²SCAN's, and its conduction-band bottom 0.12 eV above r²SCAN's, whose gap is 1.08 eV with the supercell's settings. These values leave out spin–orbit coupling, which narrows the ground state's gap by 0.03 eV. Unless it is said below, a deep level stays put while those edges move, so its depth changes by that edge's shift.", "The level (+1/0) is shallow: no deeper state of its electron was found by a search that began in PBEsol, and a hydrogen-like model with a calculated band mass of 0.11 free-electron masses binds it by under 0.01 eV.", "At a charge of +1, it has 4 P at 2.40 Å, where Zn had 4 P at 2.40 Å.", "These energies put the crystal 8 meV per atom above its competing phases of other formulas, which is within the functional's error, so it is taken as level with them, which narrows the chemical potentials' range or fixes them.", "At a charge of −1 the extra electrons spread widely from each of the search's usual starting structures that settled in PBEsol, whose conduction band lies too low. So three distorted starting structures were relaxed again at a k-point where that band lies 0.31 eV higher. None gave a settled structure with those electrons localised in the gap. A DX centre isn't ruled out.", "With the Fermi level at the valence-band top, the formation energy is 3.17 eV at a charge of −1. By these runs that charge is never stable, and in a larger cell the defect may not keep it.", "With the Fermi level less than 0.71 eV above the valence-band top its energy is below zero, so it would form until it had pushed the Fermi level back.", "The remaining notes are on the crystal's structure and ground state.", "At its size, the gap in r²SCAN is typically 20 to 40% too narrow, by our tests, and can be under half the real one."]}, "run_times": {"this_property": ["Our DFT code, r²SCAN single point (8 atoms, 75 k-points): 7 s on 4 vCPUs (AMD EPYC).", "Our DFT code, HSE06 single point with band energies (8 atoms, 75 k-points, bands at 3 k-points): 55 s on 16 vCPUs (AMD EPYC).", "Our DFT code, r²SCAN single point with band energies (8 atoms, 5×5×5 k-mesh, bands at 4 k-points): 8 s on 4 vCPUs (AMD EPYC).", "Our DFT code, r²SCAN DFPT Γ-point phonons, permittivity and Born charges with their ground state (8 atoms, 147 k-points, 8×8×8 k-mesh for the density and further k-points of its own for the field's response): 92 s on 16 vCPUs (AMD EPYC).", "pydefect, finite-size charge corrections, 12 runs: 2 to 3 s each on 4 vCPUs (AMD EPYC), summing to 35 s.", "Its runs, timed or not, include those on the perfect crystal, and any on an element, but not those behind its hull of competing phases."]}}